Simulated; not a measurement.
{"film": "amorphous HfSiO₄", "guest": "Cd", "method": "Plane-wave PAW DFT in our DFT code, at Γ, in fixed periodic cells with one added atom of the guest. Many starts were proposed by a learned potential, and r²SCAN found every structure here, with a cutoff of 330 eV, coarse grids and a held total spin. Energies are single points at those structures, with a free spin and the program's search for lower electronic states, in r²SCAN, r²SCAN+rVV10 and PBEsol at 570 eV, and in HSE06 and DD-PBE0 at 510 eV. (The cutoffs are smooth, and the program's warnings quote their upper ends, 10% higher.) Another method may prefer another site, spin or path than r²SCAN's. DD-PBE0 is PBE0 with 1/ε∞ of exact exchange, here 0.33. A full shell with a wide gap was tested for a magnetic state only in r²SCAN. There is no spin–orbit coupling, and no thermal or zero-point term. A cell's highest filled and lowest empty Kohn–Sham levels are given where they lie at the guest, shifted for its images, which can put them outside the gap.", "cells": "The film is modelled by 6 periodic cells, with no surface, which were chosen from 8 for a low energy, a wide gap and few dangling bonds. First the learned potential PET-MAD-S 1.6 quenched them from the melt at a median rate of about 70 K/ps, with springs to keep hot anions from pairing. r²SCAN, in an earlier build of our DFT code, then aged each by keeping whichever of over 100 local disturbances lowered it, and r²SCAN+rVV10 relaxed it to zero stress. This record uses 3 of them.", "check_against_measurements": "We found no measured energy of solution or charge level to check these against. Ten ions' bonds in silica, two silicate glasses and As₂Se₃ were a mean of 3.7% from those in X-ray absorption, and mostly too long, which missed our mark of 3%. The measured ions have compensating charges nearby, which these lack, and six are in a glass of another composition.", "known_errors": "Cells scatter by a median 0.14 eV, and in 10 trials another seed's first search moved the stablest energy by a mean of 0.15 eV (each about 6% of a typical one), and at worst by 0.65 eV. In cells four times as large, 9 energies at charge +1 moved by a mean of 0.02 eV (about 1%), 16 at +2 by 0.10 eV (2%), and 10 at higher charges by 0.25 eV (5%), and at worst by 0.53 eV. About a tenth of charged sites have a potential that is centred away from the guest, and can be further off. VASP's r²SCAN, at the same structures, differed from 21 energies of solution by a mean of 0.04 eV (1.5%). A search twice as hard found a site over 0.1 eV lower for 16 of 81 charges, and ended that much higher for 3. Real films have rarer and deeper sites, and other defects, than a few small cells do, and their density may differ.", "film_alone": {"atoms_in_a_cell": {"Hf": 18, "O": 72, "Si": 18}, "density_g_per_cm3": 5.52, "r²SCAN_permittivity_at_Γ_as_a_median_of_three_cells": {"static": 8.7, "optical": 3.03}, "gap_at_Γ_eV": {"r²SCAN": 4.81, "r²SCAN+rVV10": 4.77, "PBEsol": 4.25, "HSE06": 5.96, "DD-PBE0": 7.52}}, "definitions": "An energy of solution is that of moving one atom from its own crystal (hcp Cd, relaxed in each semilocal method on a dense mesh), or from the vacuum, to the lowest site found in a cell. Any electrons go to or from the middle of that method's gap. A real contact sets another Fermi level, and each eV higher adds the charge × 1 eV, so a negative energy needn't mean that the metal dissolves. A charge is the whole cell's, and needn't be the guest's oxidation state. Its images are corrected by Kumagai and Oba's scheme. Charges from 0 to +2 were tried. A learned potential relaxed over 100 starts in a cell, in its voids and its bonds, and at each charge r²SCAN relaxed the lowest few and some others. In cell 1 r²SCAN also started from low sites found there for Hf, In and Ag. In cell 2 r²SCAN also started from low sites found there for Sn, Au and Sb. In cell 3 r²SCAN also started from low sites found there for Ag, Mo and Au. The guest replaces no atom, so a slow reaction with the film could end lower. A charge has values only if r²SCAN leaves no loose electron, hole or spin in the film in at least half of the cells, though the film's own bonds may take up or give a pair of electrons. A level under 0 or over the gap lies in a band. Two of the film's atoms count as bonded up to 0.33 Å over their covalent radii's sum, unless both are Si, Ge, B or P and they share two or more N, O or C neighbours. A bond is listed as broken or made only if their distance also changes by over 0.5 Å, and a metal's contacts with metals, Si or Ge aren't listed.", "stablest_charge_at_mid-gap": {"r²SCAN": "+2", "r²SCAN+rVV10": "+2", "PBEsol": "+2", "HSE06": "+2", "DD-PBE0": "+2"}, "its_mean_energy_of_solution_eV": {"from_its_crystal": {"r²SCAN": 0.04, "r²SCAN+rVV10": -0.13, "PBEsol": 0.43}, "from_the_free_atom": {"r²SCAN": -1.04, "r²SCAN+rVV10": -1.47, "PBEsol": -0.77, "HSE06": -0.99, "DD-PBE0": -1.34}}, "mean_charge_levels_over_the_valence_edge_eV": {"r²SCAN": {"+2/0": 2.9}, "r²SCAN+rVV10": {"+2/0": 2.88}, "PBEsol": {"+2/0": 2.5}, "HSE06": {"+2/0": 3.68}, "DD-PBE0": {"+2/0": 4.62}}, "methods_agree_on": {"the_stablest_charge": true, "the_sign_from_its_crystal": false, "the_sign_from_the_free_atom": true}, "by_charge": {"0": {"mean_from_its_crystal_eV": {"r²SCAN": 1.02, "r²SCAN+rVV10": 0.86, "PBEsol": 1.19}, "mean_from_the_free_atom_eV": {"r²SCAN": -0.05, "r²SCAN+rVV10": -0.47, "PBEsol": -0.01, "HSE06": 0.41, "DD-PBE0": 0.37}, "r²SCAN_lowest_sites": {"cell 1": {"from_its_crystal_eV": 1.31, "film's_bonds_changed": {"broken": {"Hf–O": 2, "Si–O": 1}, "made": {"Hf–O": 3}}, "neighbours_Å": "none (the nearest is O at 2.87)", "guest's_Bader_charge_e": 0.19, "cell's_moment_μB": 0, "highest_filled_level": {"over_the_film's_valence_edge_eV": 3.02, "share_on_the_guest": 0.67}, "atoms_within_3.6_Å_of_the_guest_xyz": "O 0.09 -0.92 -2.72; O 0.79 1.98 2.00; O -1.42 -1.67 2.17; O -1.31 1.37 -2.46; O 2.07 -1.93 -1.37; Si -0.53 2.89 1.65; O -1.85 2.11 2.06; Si -0.93 0.12 -3.39; O -2.47 -2.50 -0.23; O 1.39 -0.73 3.19; O -0.67 3.50 0.17"}, "cell 2": {"from_its_crystal_eV": 1.12, "film's_bonds_changed": "none", "neighbours_Å": "O 2.57, Hf 3.15", "guest's_Bader_charge_e": 0.21, "cell's_moment_μB": 0, "highest_filled_level": {"over_the_film's_valence_edge_eV": 2.36, "share_on_the_guest": 0.59}, "atoms_within_3.6_Å_of_the_guest_xyz": "O -1.55 0.67 -1.95; O 1.61 -2.37 -0.14; O 3.06 -0.21 -0.16; O 1.80 0.09 -2.51; O -0.48 0.46 3.07; Hf -2.27 1.02 1.92; O 2.34 2.16 -0.87; Si 2.86 0.72 -1.48; O -1.16 2.65 1.64; O -2.39 -1.04 2.29; O -3.45 0.85 0.37; Hf -3.33 -0.07 -1.31; Si 3.11 -1.79 0.17"}, "cell 3": {"from_its_crystal_eV": 0.63, "film's_bonds_changed": "none", "neighbours_Å": "O 2.50, O 2.69, Hf 3.00", "guest's_Bader_charge_e": 0.29, "cell's_moment_μB": 0, "highest_filled_level": {"over_the_film's_valence_edge_eV": 2.18, "share_on_the_guest": 0.5}, "atoms_within_3.6_Å_of_the_guest_xyz": "O -0.46 1.30 2.08; O 2.05 1.54 0.82; O 0.70 -2.06 1.72; Hf -2.45 -1.65 -0.50; O -1.90 -1.50 1.79; O 0.16 2.65 -1.49; O 2.13 -0.05 -2.22; O -2.14 2.27 -0.33; Si -0.77 -2.67 1.88; O -1.45 -2.13 -2.25; Hf 1.08 1.54 -2.86; O 3.43 -0.58 0.02; O -3.11 -0.25 -1.64; Hf 1.11 2.43 2.31"}}}, "+1": {"mean_from_its_crystal_eV": {"r²SCAN": 0.74, "r²SCAN+rVV10": 0.59, "PBEsol": 1.04}, "mean_from_the_free_atom_eV": {"r²SCAN": -0.33, "r²SCAN+rVV10": -0.74, "PBEsol": -0.15, "HSE06": -0.12, "DD-PBE0": -0.31}, "r²SCAN_lowest_sites": {"cell 1": {"from_its_crystal_eV": 0.74, "charge_correction_in_that_eV": 0.22, "film's_bonds_changed": "none", "neighbours_Å": "O 2.56, O 2.69, O 2.70", "guest's_Bader_charge_e": 0.88, "cell's_moment_μB": 1.0, "guest's_Hirshfeld_moment_μB": 0.68, "highest_filled_level": {"over_the_film's_valence_edge_eV": 1.95, "share_on_the_guest": 0.64}, "lowest_empty_level": {"over_the_film's_valence_edge_eV": 3.1, "share_on_the_guest": 0.61}, "atoms_within_3.6_Å_of_the_guest_xyz": "O -0.52 -0.70 -2.41; O 2.14 -0.03 1.62; O 1.35 -1.91 -1.34; O 2.30 1.32 -0.54; O -0.23 1.76 2.19; O 0.22 -1.01 3.14; O -2.36 -1.25 1.98; O -1.82 2.80 0.24; Si 2.99 1.19 0.95; Si 0.71 -1.70 -2.85; O 1.58 -2.85 1.19; Si -1.60 2.57 1.82"}, "cell 2": {"from_its_crystal_eV": 0.86, "charge_correction_in_that_eV": 0.19, "film's_bonds_changed": {"broken": {"Hf–O": 1}}, "neighbours_Å": "O 2.31, O 2.51, O 2.63", "guest's_Bader_charge_e": 0.84, "cell's_moment_μB": 1.0, "guest's_Hirshfeld_moment_μB": 0.61, "highest_filled_level": {"over_the_film's_valence_edge_eV": 2.14, "share_on_the_guest": 0.59}, "lowest_empty_level": {"over_the_film's_valence_edge_eV": 3.28, "share_on_the_guest": 0.55}, "atoms_within_3.6_Å_of_the_guest_xyz": "O -1.53 -0.41 -1.68; O 2.25 0.90 -0.65; O -1.20 1.36 1.90; O -0.35 2.82 -0.07; O 1.79 -1.17 -2.28; Si 2.83 -0.55 -1.24; Si -0.76 2.83 1.51; O 3.00 -1.44 0.10; O -3.28 -0.34 0.76; O -0.42 -0.77 3.27; Hf -2.42 -0.17 2.50"}, "cell 3": {"from_its_crystal_eV": 0.61, "charge_correction_in_that_eV": 0.2, "film's_bonds_changed": "none", "neighbours_Å": "O 2.25, O 2.32, O 2.40", "guest's_Bader_charge_e": 0.83, "cell's_moment_μB": 1.0, "guest's_Hirshfeld_moment_μB": 0.51, "highest_filled_level": {"over_the_film's_valence_edge_eV": 2.18, "share_on_the_guest": 0.5}, "lowest_empty_level": {"over_the_film's_valence_edge_eV": 3.34, "share_on_the_guest": 0.47}, "atoms_within_3.6_Å_of_the_guest_xyz": "O 0.78 0.86 1.93; O -0.76 -1.88 1.13; O 1.45 -0.44 -1.86; Hf 0.29 0.68 -3.11; O -1.04 2.92 0.76; Si -2.01 -1.58 2.14; O -2.98 1.60 -0.41; Si 3.02 -0.58 -1.47; O 3.39 0.40 -0.24; O -1.69 0.97 -2.84; O 0.82 2.47 -2.36"}}}, "+2": {"mean_from_its_crystal_eV": {"r²SCAN": 0.04, "r²SCAN+rVV10": -0.13, "PBEsol": 0.43}, "mean_from_the_free_atom_eV": {"r²SCAN": -1.04, "r²SCAN+rVV10": -1.47, "PBEsol": -0.77, "HSE06": -0.99, "DD-PBE0": -1.34}, "r²SCAN_lowest_sites": {"cell 1": {"from_its_crystal_eV": -0.04, "charge_correction_in_that_eV": 0.84, "film's_bonds_changed": {"broken": {"Hf–O": 2}, "made": {"Hf–O": 3}}, "neighbours_Å": "O 2.22, O 2.29, O 2.43, O 2.44, O 2.50", "guest's_Bader_charge_e": 1.45, "cell's_moment_μB": 0, "lowest_empty_level": {"over_the_film's_valence_edge_eV": 3.39, "share_on_the_guest": 0.41}, "atoms_within_3.6_Å_of_the_guest_xyz": "O 2.01 -0.78 -0.52; O 0.45 1.04 1.99; O 0.35 -2.06 1.24; O 0.04 0.06 -2.44; O -2.39 -0.71 0.26; O 1.06 2.48 -0.95; O -2.17 1.02 -1.62; Si -1.19 1.07 -2.91; Si -0.55 2.40 2.26; Si -3.25 0.04 -0.94; Hf 2.39 -2.31 0.85; Si 1.76 0.56 2.92; O -2.06 2.15 1.77; Si 3.29 -0.03 -1.24; O 2.67 -0.66 2.24; Si 0.14 -1.39 -3.26"}, "cell 2": {"from_its_crystal_eV": 0.14, "charge_correction_in_that_eV": 0.58, "film's_bonds_changed": {"broken": {"Hf–O": 3}, "made": {"Hf–O": 2}}, "neighbours_Å": "O 2.24, O 2.33, O 2.34, O 2.37, O 2.56, O 2.58", "guest's_Bader_charge_e": 1.42, "cell's_moment_μB": 0, "lowest_empty_level": {"over_the_film's_valence_edge_eV": 3.69, "share_on_the_guest": 0.35}, "atoms_within_3.6_Å_of_the_guest_xyz": "O -1.90 -0.36 1.13; O -1.28 1.87 -0.55; O 1.73 1.31 -0.88; O 1.48 -0.88 1.62; O -0.28 0.49 -2.50; O -1.28 -1.89 -1.21; Si -1.51 1.58 -2.13; Si 0.98 -2.36 2.14; Hf -3.04 1.36 0.40; Si 2.84 2.09 0.06; Si 3.06 -0.35 1.81; O 3.07 1.19 1.40"}, "cell 3": {"from_its_crystal_eV": 0.01, "charge_correction_in_that_eV": 0.76, "film's_bonds_changed": "none", "neighbours_Å": "O 2.19, O 2.21, O 2.35, O 2.52, O 2.62", "guest's_Bader_charge_e": 1.42, "cell's_moment_μB": 0, "lowest_empty_level": {"over_the_film's_valence_edge_eV": 3.8, "share_on_the_guest": 0.36}, "atoms_within_3.6_Å_of_the_guest_xyz": "O -0.43 0.71 -2.03; O -0.42 -0.80 2.01; O 2.04 -1.17 -0.10; O 0.06 -1.99 -1.55; O -2.19 1.16 0.86; O 0.37 2.75 -0.75; O 0.27 1.97 2.08; Si 1.64 -2.27 -1.27; Hf -1.30 1.01 2.64; Si -0.02 2.27 -2.26; Hf -0.96 -1.14 -3.06; Si 0.47 -1.21 3.33"}}}}, "run_times": ["the guest's starting places, by geometry alone, 3 runs: 5 to 10 s each on 4 vCPUs (AMD EPYC 9755).", "relaxations with a learned potential, and not DFT, 18 runs (109 atoms): 3 to 14 s each on one shared H100.", "relaxations at each charge, in r²SCAN at the searches' cutoff, in our DFT code, 3 runs (109 atoms): 58 to 84 s each on one H100.", "relaxations at each charge, in r²SCAN at the searches' cutoff, in our DFT code, 9 runs (109 atoms): 194 to 776 s each on 4 vCPUs (AMD EPYC 9755).", "single points in r²SCAN, then r²SCAN+rVV10, then PBEsol, with the search for lower states, in our DFT code, 12 runs (108 to 109 atoms): 161 to 329 s each on 8 vCPUs (AMD EPYC, AMD EPYC 9755).", "single points in HSE06, then DD-PBE0, with the search for lower states, in our DFT code, 3 runs (108 atoms): 18 to 23 s each on one H200.", "relaxations of the film with the guest taken out, in r²SCAN at the searches' cutoff, in our DFT code, 3 runs (108 atoms): 220 to 609 s each on 4 vCPUs (AMD EPYC 9755).", "single points in HSE06, then DD-PBE0, with the search for lower states, in our DFT code, 9 runs (109 atoms): 18 to 27 s each on one H100.", "the free atom in r²SCAN, in our DFT code (1 atoms): 21 s on 8 vCPUs (AMD EPYC).", "the free atom in r²SCAN+rVV10, in our DFT code (1 atoms): 33 s on 8 vCPUs (AMD EPYC).", "the free atom in PBEsol, in our DFT code (1 atoms): 8 s on 8 vCPUs (AMD EPYC).", "the free atom in HSE06, in our DFT code (1 atoms): 29 s on 8 vCPUs (AMD EPYC).", "the free atom in DD-PBE0, in our DFT code (1 atoms): 44 s on 8 vCPUs (AMD EPYC 9755).", "the guest's own crystal, relaxed in r²SCAN, in our DFT code (2 atoms): 21 s on 8 vCPUs (AMD EPYC).", "the guest's own crystal, relaxed in r²SCAN+rVV10, in our DFT code (2 atoms): 26 s on 8 vCPUs (AMD EPYC).", "the guest's own crystal, relaxed in PBEsol, in our DFT code (2 atoms): 16 s on 8 vCPUs (AMD EPYC)."]}